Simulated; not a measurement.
{"formula": "Nb3Ir4Ga", "space_group": "P4/mmm", "property": "Bader charges", "method": {"name": "r²SCAN, with Bader's analysis of the density", "program": "our DFT code", "known_error": "In our tests on over 100 crystals, our DFT code's and VASP's mean charges of an element differed by 0.01 e in the median, and by about 0.3 e at most, in perchlorates, where our DFT code's match a calculation with all the electrons."}, "notes": ["Sites are numbered by element in the order of the structure's list, and are given only where an element's atoms differ by 0.05 e or more.", "A Bader charge is not an oxidation state: in a salt it's usually smaller, and in an alloy it also counts how the atoms share the space.", "Our own script averages the atoms' charges, and gives any maximum of the density on a bond between two like atoms of a non-metal or metalloid to those atoms.", "Electrons between the atoms, as in an electride, count as an atom's unless the density has a maximum there.", "The values leave out spin–orbit coupling."], "structure": {"cell": {"a": 2.88, "c": 14.783}, "sites": [["Nb", "1a", 0, 0, 0], ["Nb", "2g", 0, 0, 0.2602], ["Ir", "2h", 0.5, 0.5, 0.1292], ["Ir", "2h", 0.5, 0.5, 0.3895], ["Ga", "1b", 0, 0, 0.5]], "relaxed_in": "r²SCAN", "starting_structure": "a calculated one from the Alexandria database"}, "values": {"mean_charges_e": {"Nb": 1.27, "Ir": -1.15, "Ga": 0.8}, "charges_of_unlike_sites_e": {"Ir1": -1.24, "Ir2": -1.06}, "mean_basin_volumes_Å3": {"Nb": 12.6, "Ir": 18.7, "Ga": 9.8}}, "ground_state": {"method": "r²SCAN", "program": "our DFT code", "energy_above_hull_meV_per_atom": 35, "magnetic_order": "none"}, "run_times": {"this_property": ["Our DFT code, r²SCAN single point with Bader charges (8 atoms, 864 k-points): 26 s on 4 vCPUs (AMD EPYC)."]}}